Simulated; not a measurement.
{"formula": "Pd6BiSe2", "space_group": "I4mm", "property": "plasma frequency and Fermi velocity", "method": {"name": "r²SCAN", "program": "The DFT code and BoltzTraP2 26.3.1", "known_error": "In our tests on 28 metals, its plasma frequencies missed the measured ones by 13% in the median and were mostly too high, most of all in the magnets Fe and FeSn, at 1.7 and 2.6 times the measured."}, "notes": ["BoltzTraP2 interpolated the bands from 302 irreducible k-points. The sums over the Fermi surface are at 300 K, without spin–orbit coupling. The plasma frequency is Drude's, unscreened. All electrons are taken to have one mean free path λ, which isn't calculated. Correlations that make electrons heavier are left out."], "values": {"plasma_frequency_eV": 3.52, "rms_fermi_velocity_1e5_m_per_s": 3.75, "resistivity_times_mean_free_path_1e-16_ohm_m2": 15.9, "lowest_plasma_frequency_eV": 1.38, "highest_plasma_frequency_eV": 4.2, "resistivity_times_mean_free_path_along_best_axis_1e-16_ohm_m2": 11.4, "resistivity_times_mean_free_path_along_worst_axis_1e-16_ohm_m2": 76.5}, "structure": {"cell": {"a": 4.089, "c": 19.923}, "sites": [["Pd", "2a", 0, 0, 0], ["Pd", "2a", 0, 0, 0.2964], ["Pd", "4b", 0, 0.5, 0.1036], ["Pd", "4b", 0, 0.5, 0.3963], ["Bi", "2a", 0, 0, 0.4993], ["Se", "2a", 0, 0, 0.1752], ["Se", "2a", 0, 0, 0.8186]], "relaxed_in": "r²SCAN", "starting_structure": "a calculated one, made by putting other elements into a structure from the Materials Project or the Crystallography Open Database and relaxing it with the learned potential PET-OMat"}, "ground_state": {"method": "r²SCAN", "program": "dft", "energy_above_hull_meV_per_atom": 61, "magnetic_order": "none"}, "notes_on_the_results": {"notes": ["The plasma frequency is 4.20 eV in the ab plane and 1.38 along c, with a root mean square of 3.52. On their own k-mesh, these sums have 0.63 states per eV and atom at the Fermi level.", "The resistivity times λ is 11.4 × 10⁻¹⁶ Ω m² in the ab plane and 76.5 along c, with a harmonic mean of 15.9."]}, "run_times": {"this_property": ["r²SCAN single point with band energies (9 atoms, 256 k-points, bands at 60 k-points): 31 s on 4 vCPUs (AMD EPYC).", "r²SCAN single point with band energies, 4 runs (9 atoms, 256 k-points): from 16 s (bands at 157 k-points) to 30 s (bands at 320 k-points) on 16 vCPUs (AMD EPYC), summing to 1.8 min.", "BoltzTraP2, band interpolation and Boltzmann transport, 3 runs (9 atoms, 6 bands): from 4 s (60 irreducible k-points) to 5 s (302 irreducible k-points) on 4 vCPUs (AMD EPYC), summing to 14 s.", "Together these used 31 vCPU-minutes."]}}